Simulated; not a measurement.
{"formula": "YMoFe", "space_group": "R-3m", "property": "relaxed structure and formation energy", "method": {"name": "r²SCAN", "program": "dft", "known_error": "On magnetic metals in our tests, it missed measured formation enthalpies by 0.08 eV per atom and volumes by 2% on average. Its competing phases and elements may have used any of our builds. Put on one zero, their energies agreed within 0.13 meV per atom in nine of ten, but about one magnetic run in fifty ended in another state."}, "notes": ["A learned potential took the relaxation's first steps, and DFT finished it. No distortion of lower symmetry was looked for, except any that an order of spins or orbitals brings, so the crystal may be unstable against one.", "The hull is built from a list of measured and predicted phases of these elements, in the same method. Most of those were relaxed by a learned potential and then loosely by DFT, which in a few left the potential's cell as it was.", "In our tests the cohesive energies of 22 transition metals missed by 0.4 eV per atom on average, and a compound carries its elements' errors in proportion.", "The states at the Fermi level are averaged over about 0.1 eV.", "A label such as Y1 counts that element's sites, in the structure's order.", "The formation energy is relative to hcp Y (ferromagnetic in r²SCAN, unlike the real metal; the moments lower that metal by about 40 meV per Y atom), bcc Mo and ferromagnetic bcc Fe.", "Our list of phases has no other structure of this formula, so none was compared.", "r²SCAN puts the magnetic metals Cr, Fe and Co too low in energy beside many of their compounds, so one that has been made can seem unstable, most of all where that element is among its competing phases. In our tests, the formation energies of CoSb, Co₂P, Zr₂Co, HfCo₂, FeGe, FeSi and Cr₃Si lay about 0.1 to 0.2 eV per atom above measured ones, but those of Pt's alloys with Cr or Fe (CrPt₃, FePt, FePt₃ and Fe₃Pt) lay about as far below.", "r²SCAN can give a metal moments that are too large, or that the real one lacks, and can choose the wrong order."], "values": {"formation_energy_eV_per_atom": 0.104, "energy_above_hull_meV_per_atom": 111, "cohesive_energy_eV_per_atom": 4.7, "band_gap_eV": 0.0, "states_at_fermi_level_per_eV_per_atom": 0.85, "unenhanced_sommerfeld_coefficient_mJ_per_K2_per_mol_of_atoms": 2.01, "density_g_per_cm3": 7.26, "volume_Å3_per_atom": 18.36, "magnetic_order": "ferrimagnetic", "kind_of_order_is_decided_in_this_method": true, "net_moment_μB_per_formula_unit": 1.15, "dimensions_of_bonding": 3, "is_polar": false, "nearest_neighbours_Å": {"Fe–Fe": 2.55, "Mo–Mo": 2.64, "Mo–Fe": 2.79, "Y–Fe": 3.09}, "neighbours": {"Y1": "6 Fe (3 at 3.09 and 3 at 3.13 Å), 6 Mo at 3.18 Å and 4 Y (3 at 3.26 and 1 at 3.50 Å)", "Y2": "3 Fe at 3.12 Å, 9 Mo (6 at 3.18 and 3 at 3.27 Å) and 4 Y (3 at 3.28 and 1 at 3.50 Å)", "Y3": "9 Fe (6 at 3.09 and 3 at 3.10 Å), 4 Y (1 at 3.17 and 3 at 3.26 Å) and 3 Mo at 3.23 Å", "Mo": "4 Mo (2 at 2.64 and 2 at 2.68 Å), 2 Fe at 2.79 and 2.85 Å and 6 Y (4 at 3.18, 1 at 3.23 and 1 at 3.27 Å) [icosahedron]", "Fe1": "6 Mo at 2.79 Å and 6 Y at 3.12 Å [icosahedron]", "Fe2": "3 Fe at 2.55 Å, 3 Mo at 2.85 Å and 6 Y (3 at 3.10 and 3 at 3.13 Å) [icosahedron]", "Fe3": "6 Fe (2 at 2.55 and 4 at 2.66 Å) and 6 Y at 3.09 Å [icosahedron]"}, "lowest_mixture_of_other_formulas": [{"formula": "Y6Fe23", "space_group": "Fm-3m", "share_of_atoms": 0.42, "formation_energy_eV_per_atom": -0.017, "structure_is_from": "the Materials Project"}, {"formula": "Mo", "share_of_atoms": 0.333}, {"formula": "Y", "share_of_atoms": 0.246}], "energy_above_that_mixture_meV_per_atom": 111}, "structure": {"cell": {"a": 5.314, "c": 40.526}, "sites": [["Y", "6c", 0, 0, 0.2327], ["Y", "6c", 0, 0, 0.3191], ["Y", "6c", 0, 0, 0.4609], ["Mo", "18h", 0.1653, 0.8347, 0.6094], ["Fe", "3a", 0, 0, 0], ["Fe", "6c", 0, 0, 0.1165], ["Fe", "9d", 0.5, 0, 0.5]], "relaxed_in": "r²SCAN", "before_relaxation": {"source": "a calculated one from the Alexandria database", "space_group": "R-3m", "cell": {"a": 5.308, "c": 40.183}, "sites": [["Y", "6c", 0, 0, 0.2316], ["Y", "6c", 0, 0, 0.3192], ["Y", "6c", 0, 0, 0.4614], ["Mo", "18h", 0.165, 0.835, 0.6089], ["Fe", "3a", 0, 0, 0], ["Fe", "6c", 0, 0, 0.1172], ["Fe", "9d", 0.5, 0, 0.5]]}}, "run_times": {"relaxation_and_ground_state": ["The learned potential PET-OMat, first guess at the structure, which DFT may not use (18 atoms): 7 s on 4 vCPUs (AMD EPYC).", "r²SCAN single point (18 atoms, 49 k-points, spin-polarised): 29 s on 4 vCPUs (AMD EPYC).", "r²SCAN single point, 2 runs (18 atoms, 169 k-points, spin-polarised, light settings): 25 to 32 s each on 16 vCPUs (Intel Xeon).", "r²SCAN relaxation, 2 runs (18 atoms, 121 k-points, spin-polarised): 11 s (4 steps) and 22 s (5 steps) on 16 vCPUs.", "r²SCAN single point (18 atoms, 169 k-points, light settings): 9 s on 4 vCPUs (AMD EPYC).", "r²SCAN single point, 16 runs (spin-polarised): from 10 s (18 atoms, 169 k-points, light settings) to 2.0 min (36 atoms, 98 k-points, light settings) on 16 vCPUs, summing to 11 min.", "r²SCAN single point with band energies (18 atoms, 338 k-points, bands at 94 k-points, spin-polarised): 48 s on 16 vCPUs (Intel Xeon).", "Together these used 3.6 vCPU-hours."]}}